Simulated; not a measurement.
{"formula": "ScPd6Au5", "space_group": "Immm", "property": "relaxed structure and formation energy", "method": {"name": "r²SCAN", "program": "dft", "known_error": "On alloys and other crystals with few anions or none in our tests, it missed measured formation enthalpies by 0.05 eV per atom and volumes by 1.5% on average. Its competing phases and elements may have used any of our builds. Put on one zero, their energies agreed within 0.13 meV per atom in nine of ten, but about one magnetic run in fifty ended in another state."}, "notes": ["A learned potential took the relaxation's first steps, and DFT finished it. No distortion of lower symmetry was looked for, except any that an order of spins or orbitals brings, so the crystal may be unstable against one.", "The values with spin–orbit coupling rest on a further run, with no atom moved. All the others leave it out.", "The hull is built from a list of measured and predicted phases of these elements, in the same method. Most of those were relaxed by a learned potential and then loosely by DFT, which in a few left the potential's cell as it was.", "In our tests the cohesive energies of 22 transition metals missed by 0.4 eV per atom on average, and a compound carries its elements' errors in proportion.", "The states at the Fermi level are averaged over about 0.1 eV.", "A label such as Pd1 counts that element's sites, in the structure's order.", "The formation energy is relative to hcp Sc (ferromagnetic in r²SCAN, unlike the real metal; the moments lower that metal by about 40 meV per Sc atom), fcc Pd (ferromagnetic in r²SCAN, unlike the real metal; the moments lower that metal by about 10 meV per Pd atom) and fcc Au.", "Our list of phases has no other structure of this formula, so none was compared."], "values": {"formation_energy_eV_per_atom": -0.389, "energy_above_hull_meV_per_atom": 0, "cohesive_energy_eV_per_atom": 4.2, "band_gap_eV": 0.0, "states_at_fermi_level_per_eV_per_atom": 0.27, "unenhanced_sommerfeld_coefficient_mJ_per_K2_per_mol_of_atoms": 0.64, "density_g_per_cm3": 14.22, "volume_Å3_per_atom": 16.24, "magnetic_order": "none", "formation_energy_with_spin_orbit_eV_per_atom": -0.394, "band_gap_with_spin_orbit_eV": 0.0, "states_at_fermi_level_with_spin_orbit_per_eV_per_atom": 0.29, "dimensions_of_bonding": 3, "is_polar": false, "nearest_neighbours_Å": {"Pd–Au": 2.78, "Sc–Pd": 2.78}, "neighbours": {"Sc": "8 Pd (4 at 2.78 and 4 at 2.81 Å) and 4 Au at 2.89 Å [cuboctahedron]", "Pd1": "6 Au (2 at 2.78, 2 at 2.82 and 2 at 2.83 Å), 2 Sc at 2.81 Å and 4 Pd at 2.90 Å [cuboctahedron]", "Pd2": "1 Sc at 2.78 Å, 7 Au at 2.80 to 2.84 Å and 4 Pd (2 at 2.90 and 2 at 2.93 Å) [cuboctahedron]", "Au1": "8 Pd (4 at 2.80 and 4 at 2.83 Å) and 4 Au at 2.91 Å [cuboctahedron]", "Au2": "8 Pd (2 at 2.81, 2 at 2.82 and 4 at 2.83 Å) and 4 Au (2 at 2.91 and 2 at 2.92 Å) [cuboctahedron]", "Au3": "8 Pd (2 at 2.78, 4 at 2.81 and 2 at 2.84 Å), 2 Sc at 2.89 Å and 2 Au at 2.92 Å [cuboctahedron]"}, "lowest_mixture_of_other_formulas": [{"formula": "PdAu", "space_group": "I4_1/amd", "share_of_atoms": 0.5, "formation_energy_eV_per_atom": -0.111, "structure_is_from": "our own calculations"}, {"formula": "ScPd3Au2", "space_group": "Cmmm", "share_of_atoms": 0.5, "formation_energy_eV_per_atom": -0.645, "structure_is_from": "Alexandria"}], "energy_above_that_mixture_meV_per_atom": -11}, "structure": {"cell": {"a": 4.135, "b": 7.678, "c": 12.276}, "sites": [["Sc", "2a", 0, 0, 0], ["Pd", "4h", 0, 0.252, 0.5], ["Pd", "8l", 0, 0.2482, 0.1654], ["Au", "2d", 0.5, 0, 0.5], ["Au", "4i", 0, 0, 0.3332], ["Au", "4j", 0.5, 0, 0.1648]], "relaxed_in": "r²SCAN", "before_relaxation": {"source": "a calculated one from the Alexandria database", "space_group": "Immm", "cell": {"a": 4.173, "b": 7.81, "c": 12.304}, "sites": [["Sc", "2a", 0, 0, 0], ["Pd", "4h", 0, 0.2525, 0.5], ["Pd", "8l", 0, 0.2479, 0.1654], ["Au", "2d", 0.5, 0, 0.5], ["Au", "4i", 0, 0, 0.3333], ["Au", "4j", 0.5, 0, 0.165]]}}, "notes_on_the_results": {"notes": ["The relaxed crystal is itself among the listed phases, one from Alexandria.", "No lower state came from starting with parallel spins."]}, "run_times": {"relaxation_and_ground_state": ["The learned potential PET-MAD, first guess at the structure, which DFT may not use (12 atoms): 12 s on 4 vCPUs (Intel Xeon).", "r²SCAN single point, 4 runs (12 atoms): from 12 s (189 k-points, light settings) to 24 s (189 k-points, spin-polarised, light settings) on 4 vCPUs (AMD EPYC), summing to 70 s.", "r²SCAN single point (12 atoms, 540 k-points): 11 s on 16 vCPUs (Intel Xeon).", "r²SCAN relaxation, 2 runs (12 atoms): 13 s (189 k-points, 6 steps) and 20 s (540 k-points, 5 steps) on 16 vCPUs (AMD EPYC).", "r²SCAN single point with band energies (12 atoms, 288 k-points, bands at 193 k-points): 17 s on 16 vCPUs (AMD EPYC).", "r²SCAN single point with density of states (12 atoms, 128 k-points, 1,024-point k-mesh for the density of states): 15 s on 16 vCPUs (AMD EPYC).", "r²SCAN+SOC single point with density of states (12 atoms, 128 k-points, 1,024-point k-mesh for the density of states): 40 s on 16 vCPUs (AMD EPYC).", "Together these used 36 vCPU-minutes."]}}